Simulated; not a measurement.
{"material": "amorphous B₅₁Si₄₉ oxide", "family": "silicate glasses and oxynitrides", "design": {"base": "Si", "second": "B", "second_percent": 51, "third": null, "third_percent": 0, "fourth": null, "fourth_percent": 0, "nitrogen": 0}, "nominal_atomic_percent": {"B": 18.58, "O": 63.57, "Si": 17.85}, "method": "One cell of this glass, which learned potentials quenched from the melt and DFT then relaxed. One cell's values scatter about the glass's. Springs kept the hot anions from pairing. So fast a quench leaves more disorder than a real glass has, and the composition may really crystallise or unmix. VASP then calculated the cells in r²SCAN+rVV10 at one k-point, without spin. A cell counts as relaxed if no force is over 0.15 eV/Å. A learned potential proposes how the ions follow a strain or a field, and directions in which it slides are pinned. That can leave one cell's modulus a fifth too high. The moduli are Voigt's averages, an upper bound. Neighbours are counted within 1.32 times the cation's usual distance to its three nearest anions, and their means are over the cations. The mean bond length averages each kind of bond's median. The formation energy is from the elements' crystals and molecules, whose runs had their own cutoff and k-meshes, with no correction. The electrons' responses are plain r²SCAN's. The spectrum is of independent electrons on a finer mesh, with the empty bands raised by HSE06's shift. Tauc's line is fitted where α is 30,000 to 200,000 per cm, and no gap is given where it ends well below the cells' lowest transitions. The index is at 633 nm, from ε∞ in a finite field, with that spectrum's dispersion.", "check_against_measurements": {"summary": "Against measurements on dense films and bulk glasses of oxides and oxynitrides, this method's mean error, and its root-mean-square error in a change, were: density 1% low and 5% (45 cases); Young's modulus 18% low and 21% (29 cases); index 1% high and 3% (34 cases); dielectric constant κ 3% low and 37% (76 cases); Tauc gap 13% low and 23% (31 cases, and 1 with no value). Over amorphous materials of all sorts, they were 1% high and 2% for 50 bond lengths, and 1% high and 13% for 53 coordination numbers. No formation energy or thermal conductivity was compared.", "properties": {"density": {"bar": "met", "least_change_taken_as_resolved": "12%"}, "Young's modulus": {"bar": "missed, with an error in a change of 21% (23% among films), against a bar of 11% and 64% for predicting no change", "least_change_taken_as_resolved": "26%"}, "refractive index": {"bar": "missed, with an error in a change of 4.1% among films, against a bar of 3.5% and 19% for predicting no change", "least_change_taken_as_resolved": "7%"}, "dielectric constant κ": {"bar": "missed, with an error in a change of 37% (45% among films), against a bar of 15% and 90% for predicting no change", "least_change_taken_as_resolved": "57%"}, "Tauc gap": {"bar": "missed, with an error in a change of 23%, against a bar of 9% and 39% for predicting no change", "least_change_taken_as_resolved": "26%"}, "mean bond length": {"bar": "missed, with an error in a change of 2.7% among films, against a bar of 2% and 22% for predicting no change", "least_change_taken_as_resolved": "4%"}, "mean coordination number": {"bar": "missed, with an error in a change of 13% (15% among films), against a bar of 10% and 69% for predicting no change", "least_change_taken_as_resolved": "17%"}}}, "atoms_in_the_cell": {"B": 18, "O": 61, "Si": 17}, "density_g_per_cm3": 2.081, "youngs_modulus_gpa": 32.973, "mean_coordination": 3.486, "mean_bond_length_angstrom": 1.506, "formation_energy_ev_per_atom": -2.763, "bulk_modulus_gpa": 21.716, "shear_modulus_gpa": 13.222, "failures": [], "structure_from_the_learned_potential": {"cubic_cell_side_angstrom": 10.953, "positions_angstrom": {"B": [[10.574, 9.212, 1.652], [7.982, 8.16, 7.62], [3.382, 6.021, 5.357], [10.502, 5.752, 5.929], [0.448, 4.46, 1.754], [5.627, 0.54, 1.376], [5.33, 1.995, 7.075], [8.619, 0.657, 8.631], [1.717, 8.998, 2.982], [4.16, 0.365, 8.412], [2.912, 7.816, 9.746], [2.14, 10.051, 5.188], [8.603, 6.359, 9.377], [9.663, 1.644, 3.399], [4.491, 2.562, 2.431], [5.743, 4.214, 7.989], [9.363, 10.197, 3.691], [9.844, 4.762, 8.119]], "O": [[0.243, 1.873, 6.13], [7.808, 1.507, 9.356], [2.761, 9.571, 6.303], [1.721, 2.34, 10.592], [4.586, 5.371, 5.402], [2.964, 0.775, 8.894], [0.483, 0.259, 9.664], [10.458, 9.319, 0.286], [4.999, 3.063, 7.885], [3.253, 8.509, 10.871], [6.952, 4.324, 7.344], [7.021, 7.521, 1.453], [5.809, 6.025, 3.186], [8.625, 7.497, 8.622], [2.415, 8.412, 8.601], [9.414, 0.86, 0.386], [2.083, 0.45, 4.95], [0.391, 4.726, 3.091], [10.264, 4.152, 1.086], [8.107, 7.26, 3.77], [6.836, 4.236, 4.709], [1.651, 4.513, 1.112], [5.219, 6.067, 0.252], [0.705, 8.564, 2.164], [2.379, 10.906, 0.455], [7.129, 9.214, 7.873], [2.554, 5.697, 4.306], [3.71, 4.033, 10.495], [0.092, 1.648, 3.497], [9.4, 9.335, 4.732], [9.05, 10.43, 9.201], [7.655, 6.183, 10.321], [9.0, 0.548, 3.885], [9.129, 1.038, 7.442], [8.822, 3.057, 5.846], [3.114, 6.466, 9.672], [4.841, 10.399, 1.16], [5.275, 5.238, 8.743], [8.121, 7.778, 6.332], [4.766, 8.295, 7.579], [9.498, 5.322, 9.301], [1.989, 3.072, 4.519], [8.075, 5.135, 2.197], [0.509, 4.825, 5.68], [9.623, 9.809, 2.406], [2.966, 6.914, 6.302], [2.943, 9.26, 2.447], [4.931, 10.412, 9.098], [6.779, 0.622, 0.658], [7.915, 3.054, 0.564], [10.18, 3.436, 8.054], [5.374, 1.529, 2.309], [3.365, 2.543, 1.658], [8.97, 2.696, 2.9], [4.7, 3.597, 3.3], [9.746, 5.588, 7.033], [10.3, 6.83, 5.117], [4.657, 0.833, 7.225], [5.996, 8.268, 10.011], [6.325, 2.086, 6.147], [1.524, 9.184, 4.317]], "Si": [[7.263, 3.411, 6.012], [9.866, 2.36, 6.88], [1.108, 1.726, 4.774], [8.993, 7.791, 4.993], [6.469, 7.064, 0.007], [3.2, 8.265, 7.167], [2.603, 3.37, 0.5], [5.723, 9.072, 8.639], [5.43, 4.772, 4.123], [1.391, 4.58, 4.346], [8.805, 3.791, 1.71], [7.277, 6.466, 2.66], [1.916, 0.814, 10.123], [4.307, 5.44, 10.032], [7.958, 1.529, 0.039], [10.107, 10.656, 10.401], [3.377, 9.75, 0.96]]}}, "structure_relaxed_by_dft": {"cubic_cell_side_angstrom": 10.955, "positions_angstrom": {"B": [[10.556, 9.211, 1.665], [7.981, 8.168, 7.633], [3.394, 6.022, 5.371], [10.497, 5.759, 5.928], [0.451, 4.477, 1.738], [5.627, 0.526, 1.374], [5.342, 1.999, 7.081], [8.621, 0.653, 8.626], [1.711, 8.986, 2.984], [4.162, 0.369, 8.419], [2.913, 7.81, 9.745], [2.143, 10.056, 5.19], [8.621, 6.362, 9.386], [9.663, 1.659, 3.404], [4.492, 2.555, 2.442], [5.772, 4.221, 7.997], [9.347, 10.211, 3.712], [9.845, 4.75, 8.119]], "O": [[0.243, 1.871, 6.109], [7.809, 1.506, 9.349], [2.771, 9.581, 6.306], [1.731, 2.334, 10.595], [4.597, 5.361, 5.414], [2.956, 0.753, 8.897], [0.478, 0.248, 9.679], [10.423, 9.313, 0.297], [5.033, 3.062, 7.91], [3.263, 8.507, 10.866], [6.974, 4.331, 7.332], [7.015, 7.532, 1.466], [5.79, 6.014, 3.176], [8.632, 7.499, 8.628], [2.405, 8.403, 8.599], [9.411, 0.862, 0.381], [2.083, 0.451, 4.935], [0.41, 4.746, 3.078], [10.259, 4.168, 1.084], [8.077, 7.244, 3.795], [6.85, 4.247, 4.697], [1.652, 4.521, 1.087], [5.231, 6.065, 0.252], [0.69, 8.561, 2.168], [2.383, 10.904, 0.462], [7.136, 9.232, 7.887], [2.566, 5.706, 4.313], [3.726, 4.031, 10.493], [0.093, 1.65, 3.484], [9.363, 9.338, 4.747], [9.049, 10.426, 9.202], [7.675, 6.198, 10.338], [9.002, 0.567, 3.906], [9.136, 1.029, 7.435], [8.83, 3.052, 5.835], [3.132, 6.461, 9.666], [4.849, 10.379, 1.161], [5.305, 5.251, 8.747], [8.096, 7.771, 6.343], [4.765, 8.314, 7.6], [9.511, 5.317, 9.307], [1.989, 3.082, 4.503], [8.065, 5.143, 2.189], [0.513, 4.843, 5.669], [9.62, 9.822, 2.428], [2.985, 6.92, 6.313], [2.938, 9.241, 2.441], [4.949, 10.433, 9.11], [6.775, 0.62, 0.645], [7.912, 3.055, 0.562], [10.181, 3.422, 8.049], [5.366, 1.514, 2.307], [3.372, 2.567, 1.659], [8.973, 2.716, 2.903], [4.703, 3.574, 3.332], [9.738, 5.575, 7.029], [10.286, 6.847, 5.125], [4.662, 0.841, 7.232], [6.002, 8.27, 10.019], [6.324, 2.1, 6.136], [1.531, 9.181, 4.32]], "Si": [[7.275, 3.417, 5.997], [9.873, 2.349, 6.868], [1.115, 1.73, 4.756], [8.968, 7.792, 5.006], [6.478, 7.07, 0.015], [3.202, 8.275, 7.171], [2.61, 3.375, 0.49], [5.73, 9.088, 8.655], [5.43, 4.765, 4.128], [1.398, 4.595, 4.339], [8.8, 3.799, 1.705], [7.262, 6.466, 2.666], [1.914, 0.804, 10.13], [4.324, 5.437, 10.028], [7.953, 1.529, 0.033], [10.101, 10.65, 10.408], [3.38, 9.74, 0.959]]}}, "run_times": ["melt and quench on the learned potential PET-MAD-S 1.6, 4 runs (96 to 99 atoms): 2,762 to 7,239 s each on 4 vCPUs (AMD EPYC, Intel Xeon).", "r²SCAN+rVV10 relaxation in VASP, 6 runs (96 to 99 atoms): 286 to 667 s each on 16 vCPUs (AMD EPYC, Intel Xeon).", "r²SCAN response to a field in VASP, 4 runs (96 to 99 atoms): 556 to 1,028 s each on 16 vCPUs (AMD EPYC, Intel Xeon).", "r²SCAN response to a field in VASP (again, by damped steps, as the Born charges had missed their sum rule), 3 runs (96 to 99 atoms): 1,152 to 1,922 s each on 16 vCPUs (AMD EPYC, Intel Xeon).", "r²SCAN+rVV10 force constants in VASP, 4 runs (96 to 99 atoms): 393 to 665 s each on 16 vCPUs (AMD EPYC, Intel Xeon).", "r²SCAN+rVV10 elastic constants in VASP, 6 runs (96 to 99 atoms): 598 to 1,175 s each on 16 vCPUs (AMD EPYC, Intel Xeon).", "HSE06 levels in VASP, 4 runs (96 to 99 atoms): 86 to 144 s each on 16 vCPUs (AMD EPYC, Intel Xeon).", "r²SCAN optical spectrum in VASP, 4 runs (96 to 99 atoms): 297 to 618 s each on 16 vCPUs (AMD EPYC, Intel Xeon).", "melt and quench on the learned potential PET-MAD-S 1.6 (with VASP's single points, to correct its pressure), 2 runs (96 atoms): 6,354 to 6,409 s each on 4 vCPUs (AMD EPYC)."]}